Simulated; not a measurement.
{"formula": "SrCu2GeS4", "space_group": "P3_221", "property": "point defect", "of": {"defect": "Ce on Sr's site"}, "method": {"name": "r²SCAN supercell at one k-point, searched from several starting structures in PBEsol, corrected for its size, and set against HSE06's band edges", "program": "VASP 6.6.1, with our DFT code for the band edges and the permittivity, and pydefect 0.10.1 for the correction", "known_error": "Levels of a 4f shell weren't checked against measurement, but in r²SCAN Eu's lay 1.1 and 2.9 eV nearer the valence band, in two crystals, than an empirical model of spectra puts them; formation energies were 0.5 eV off for Schottky and Frenkel pairs, nearly all in halides, and a like calculation of neutral oxygen vacancies was 0.8 eV off."}, "notes": ["Charges from +2 to −4 were calculated, in a supercell of 72 atoms whose images lie 10.6 Å apart. There, at one mean-value k-point, away from Γ, VASP relaxed 29 defect structures with PBEsol, and then, with r²SCAN, the best at each charge that the defect held. A relaxation stops, often at its first step in the second functional, once it is predicted to gain under 4 meV more in the first or 8 meV in the second, and that gain is counted. One that runs out of steps may have up to 50 meV left. The size correction (after Kumagai and Oba) uses a static permittivity of 10.7 to 11.0 by axis.", "Each charge's spin was chosen at a k-point that splits degenerate levels, and in PBEsol unless another came close there, so a higher one may be the true one. Only the nearest neighbours are listed, so longer bonds may be left out.", "The remaining notes are on the crystal's structure and ground state.", "r²SCAN puts Cu's and Ag's filled d levels too high, so such a compound's gap is typically 0.6 to 1.1 eV too narrow, and can close."], "caution": "Some of these results are doubtful; see the notes after them.", "structure": {"cell": {"a": 6.138, "c": 15.208}, "sites": [["Sr", "3a", 0.4454, 0, "2/3"], ["Cu", "6c", 0.0752, 0.4237, 0.5782], ["Ge", "3b", 0.2854, 0, "1/6"], ["S", "6c", 0.0371, 0.5277, 0.948], ["S", "6c", 0.1022, 0.7674, 0.5022]], "relaxed_in": "r²SCAN", "starting_structure": "a measured one from the Crystallography Open Database"}, "values": {"stable_charges": null, "transition_levels": null, "formation_energy_with_fermi_level_at_valence_band_top_eV": null, "formation_energy_with_fermi_level_in_mid_gap_eV": null}, "ground_state": {"method": "r²SCAN", "program": "our DFT code", "energy_above_hull_meV_per_atom": 0, "magnetic_order": "none"}, "notes_on_the_results": {"notes": ["The band edges are HSE06's, by our DFT code, 2.4 eV apart. Aligned by the mean electrostatic potential, HSE06's valence-band top lies 0.65 eV below r²SCAN's, and its conduction-band bottom 0.19 eV above r²SCAN's, whose gap is 1.54 eV with the supercell's settings. Unless it is said below, a deep level stays put while those edges move, so its depth changes by that edge's shift.", "The defect's levels aren't settled, since at a charge of +1, 0, −1, −2, −3 and −4 a run didn't finish or didn't settle.", "The study goes on without counting those runs of the defect, so none of the numbers below is settled. That leaves no calculated state at a charge of +1, −1 and −3, though one there may be stable. It may lie far lower, so any formation energy below may be far too high, and any charge beyond those that were calculated is a guess. As the Fermi level rises through the gap, the defect's charge goes from +2 to 0, then −2. (+2/0) isn't settled: at a charge of +1, a state that holds its electron may be missing. Whatever that state's energy, the charges +2 and 0 cross 0.92 eV above the valence-band top and 1.47 eV below the conduction-band bottom. The charge of 0 may not be stable at all, since the state at a charge of +1 may lie lower. (0/−2) isn't settled: at a charge of −1, a state that holds its hole may be missing. Whatever that state's energy, the charges 0 and −2 cross 2.28 eV above the valence-band top and 0.10 eV below the conduction-band bottom. The charge of 0 may not be stable at all, since the state at a charge of −1 may lie lower.", "At a charge of +2, it has 8 S at 2.95 to 3.07 Å and 6 Cu at 3.36 to 3.77 Å, where Sr had 8 S at 3.11 to 3.20 Å and 6 Cu at 3.38 to 3.76 Å. At a charge of 0, with two unpaired electrons and 77% of the atoms' spin on one Ce, it has 8 S at 3.00 to 3.17 Å and 6 Cu at 3.36 to 3.77 Å, where Sr had 8 S at 3.11 to 3.20 Å and 6 Cu at 3.38 to 3.76 Å. At a charge of −2, it has 8 S at 2.57 to 3.21 Å and 6 Cu at 3.17 to 3.87 Å, where Sr had 8 S at 3.11 to 3.20 Å and 6 Cu at 3.38 to 3.76 Å, and 2 S atoms have moved 0.8 Å towards the defect's site.", "Formation energy, not settled: 1.64 eV with the Fermi level in mid-gap (−0.20 eV at the valence-band top and 1.43 eV at the conduction-band bottom), under the conditions of growth that favour the defect most, with chemical potentials, counted from the elements at 0 K, of −4.93 eV for Ce and −4.13 eV for Sr, in equilibrium with elemental Cu, elemental Ge, solid Cu₃GeS₄ from Alexandria and solid Ce₃CuGeS₇ from the Materials Project. Where the energy is below zero, the defect would form until it had moved the Fermi level.", "At a charge of +2, +1, 0, −1, −2, −3 and −4 at least one starting structure didn't settle, or rearranged the whole cell, and is left out. Where Ce has a partly filled d or f shell, its levels are less sure, since r²SCAN misplaces such a shell. Spin–orbit coupling is left out, though it is strong in the f shell of Ce. Not every starting structure settled in the search for a distortion that traps an electron at a charge of +2, so a lower state at a charge of +1 may have been missed.", "These further numbers aren't settled. With a calculated band mass of 0.66 free-electron masses, a hydrogen-like model would bind the electron at a charge of +1 by roughly 0.3 eV, though it doesn't hold for so tight an orbit. With a calculated band mass of 0.72 free-electron masses, a hydrogen-like model would bind the hole at a charge of −1 by roughly 0.33 eV, though it doesn't hold for so tight an orbit.", "The remaining notes are on the crystal's structure and ground state.", "The crystal's relaxation began in space group P3_2 with 24 atoms in the primitive cell, and ended within 0.03 Å of the higher symmetry of space group P3_221.", "An estimate puts this formula's other structure higher. It rests on a stored DFT result in ABINIT's r²SCAN, shifted by a fit to the scale of our DFT code's r²SCAN. Only the shift depends on a structure that a learned potential relaxed."]}, "run_times": {"this_property": ["Our DFT code, r²SCAN single point, 2 runs (24 atoms): 23 s (72 k-points) and 28 s (32 k-points) on 4 vCPUs.", "Our DFT code, HSE06 single point with band energies (24 atoms, 32 k-points, bands at 4 k-points): 4.4 min on 16 vCPUs (AMD EPYC).", "Our DFT code, r²SCAN single point with band energies (24 atoms, 50 k-points, bands at 4 k-points): 16 s on 16 vCPUs (AMD EPYC).", "Our DFT code, r²SCAN DFPT Γ-point phonons, permittivity and Born charges with their ground state (24 atoms, 36 k-points, further k-points of its own for the field's response): 4.0 min on 16 vCPUs (Intel Xeon).", "pydefect, finite-size charge corrections, 16 runs: 2 to 3 s each on 4 vCPUs, summing to 37 s.", "Its runs, timed or not, include those on the perfect crystal, and any on an element, but not those behind its hull of competing phases."]}}